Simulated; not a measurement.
{"material": "amorphous Ge₂₈S₅₂Se₂₀", "family": "infrared chalcogenide glasses", "design": {"base": "S", "second": "Ge", "second_percent": 28, "third": "Se", "third_percent": 20, "fourth": null, "fourth_percent": 0}, "nominal_atomic_percent": {"Ge": 28.0, "S": 52.0, "Se": 20.0}, "method": "One cell of this glass, which learned potentials quenched from the melt and DFT then relaxed. One cell's values scatter about the glass's. The melts were cooled under a load, which was chosen to bring six trial glasses near their measured densities. So fast a quench leaves more disorder than a real glass has, and the composition may really crystallise or unmix. VASP then calculated the cells in r²SCAN+rVV10 at one k-point, without spin. A cell counts as relaxed if no force is over 0.15 eV/Å. A learned potential proposes how the ions follow a strain or a field, and directions in which it slides are pinned. That can leave one cell's modulus a fifth too high. The moduli are Voigt's averages, an upper bound. Neighbours are counted within 0.4 Å of the sum of their covalent radii but not across four-membered rings, and their means are over the atoms. The mean bond length averages each kind of bond's median. The formation energy is from the elements' crystals and molecules, whose runs had their own cutoff and k-meshes, with no correction. The electrons' responses are plain r²SCAN's. The spectrum is of independent electrons on a finer mesh, with the empty bands raised by HSE06's shift. Tauc's line is fitted where α is 100,000 to 400,000 per cm. The index is at 1550 nm, from that spectrum alone. The index leaves out the defects' absorption, below the Tauc gap or under 0.25 eV in r²SCAN. A nearly gapless cell's index can be a fifth from the others'.", "check_against_measurements": {"summary": "Against measurements on chalcogenide films and glasses, this method's mean error, and its root-mean-square error in a change, were: density 3% low and 4% (32 cases, and 1 with no value); Young's modulus 14% low and 20% (32 cases); index 7% high and 11% (18 cases); dielectric constant κ 4% high and 24% (8 cases, and 2 with no value); Tauc gap 22% low and 29% (27 cases). Over amorphous materials of all sorts, they were 1% high and 2% for 50 bond lengths, and 1% high and 13% for 53 coordination numbers. Between like materials the Tauc gap did no better than predicting no change. There were too few cases to judge dielectric constant κ. No formation energy or thermal conductivity was compared.", "properties": {"density": {"bar": "met", "least_change_taken_as_resolved": "10%"}, "Young's modulus": {"bar": "missed, with an error in a change of 20%, against a bar of 13% and 44% for predicting no change", "least_change_taken_as_resolved": "22%"}, "refractive index": {"bar": "missed, with an error in a change of 11%, against a bar of 3.5% and 22% for predicting no change", "least_change_taken_as_resolved": "13%"}, "mean bond length": {"bar": "missed, with an error in a change of 2.7% among films, against a bar of 2% and 22% for predicting no change", "least_change_taken_as_resolved": "4%"}, "mean coordination number": {"bar": "missed, with an error in a change of 13% (15% among films), against a bar of 10% and 69% for predicting no change", "least_change_taken_as_resolved": "17%"}}, "failed": {"Tauc gap, between like materials": "an error in a change of 29%, against a bar of 9% and 24% for predicting no change"}}, "atoms_in_the_cell": {"Ge": 28, "S": 52, "Se": 20}, "density_g_per_cm3": 3.097, "youngs_modulus_gpa": 16.206, "mean_coordination": 2.56, "mean_bond_length_angstrom": 2.26, "formation_energy_ev_per_atom": -0.223, "static_dielectric_constant": 6.321, "refractive_index": 2.161, "tauc_gap_ev": 2.288, "bulk_modulus_gpa": 13.179, "shear_modulus_gpa": 6.257, "electronic_dielectric_constant": 4.734, "hse06_gap_between_levels_at_gamma_ev": 2.489, "failures": [], "structure_from_the_learned_potential": {"cubic_cell_side_angstrom": 14.026, "positions_angstrom": {"Ge": [[5.593, 2.687, 12.648], [3.98, 7.89, 0.667], [13.117, 13.346, 2.432], [10.339, 3.077, 5.422], [11.296, 10.288, 3.55], [0.582, 5.471, 6.025], [1.742, 12.686, 3.529], [6.469, 0.125, 6.564], [5.462, 9.412, 10.107], [7.929, 14.003, 13.166], [8.398, 10.732, 11.32], [12.455, 4.401, 7.76], [9.933, 7.513, 10.706], [8.107, 5.601, 5.212], [11.771, 5.27, 11.191], [2.194, 1.132, 9.643], [10.524, 13.478, 11.014], [4.86, 2.226, 9.239], [4.277, 11.915, 4.855], [7.647, 7.584, 7.973], [0.853, 8.771, 13.472], [13.65, 13.653, 9.849], [9.369, 13.574, 5.912], [4.451, 5.053, 13.93], [8.22, 8.404, 4.723], [11.038, 1.116, 0.053], [12.465, 8.144, 0.98], [1.51, 10.85, 10.768]], "S": [[5.452, 10.768, 1.917], [4.216, 0.241, 9.995], [1.434, 8.682, 11.32], [10.566, 3.165, 13.294], [2.691, 2.992, 2.91], [11.256, 12.148, 2.261], [8.636, 8.66, 12.123], [11.785, 13.456, 12.854], [4.961, 12.522, 6.892], [12.775, 6.438, 6.912], [13.078, 4.085, 9.858], [12.625, 1.344, 1.594], [3.735, 5.966, 1.789], [0.059, 13.869, 4.38], [11.635, 0.396, 9.337], [5.885, 10.671, 3.962], [6.523, 4.225, 13.981], [10.262, 11.383, 10.332], [0.711, 0.95, 11.29], [12.692, 8.593, 3.165], [3.82, 9.235, 8.627], [7.049, 9.154, 6.504], [7.373, 5.472, 7.305], [4.9, 9.796, 12.246], [6.862, 6.845, 3.836], [0.877, 12.375, 1.507], [2.839, 3.199, 9.185], [3.765, 13.629, 3.511], [12.119, 7.472, 11.183], [9.66, 5.861, 1.939], [0.129, 6.825, 0.275], [9.55, 5.313, 10.919], [8.286, 13.893, 7.843], [13.435, 11.529, 10.504], [6.339, 3.196, 10.593], [2.457, 9.485, 0.844], [5.807, 0.598, 13.373], [3.33, 3.067, 4.801], [4.242, 6.9, 12.692], [11.718, 4.407, 4.261], [0.952, 5.82, 3.811], [12.321, 4.258, 13.124], [8.678, 0.667, 11.189], [13.01, 9.953, 13.8], [8.996, 0.826, 0.912], [5.936, 8.91, 1.274], [6.95, 10.995, 9.632], [10.348, 3.714, 7.559], [11.933, 10.835, 5.628], [2.469, 12.064, 12.409], [9.85, 7.019, 5.316], [4.468, 11.792, 12.088]], "Se": [[11.007, 4.114, 2.2], [4.21, 5.763, 7.071], [7.994, 11.666, 13.46], [2.078, 6.789, 7.272], [7.523, 13.971, 4.445], [0.109, 3.216, 6.575], [10.061, 11.401, 6.606], [0.622, 3.896, 2.869], [4.434, 5.108, 4.884], [9.869, 8.221, 8.487], [6.253, 7.211, 9.848], [8.961, 10.024, 3.178], [2.609, 11.079, 8.678], [11.198, 0.878, 5.268], [5.693, 2.32, 7.019], [2.2, 10.799, 4.873], [8.181, 3.364, 4.491], [3.308, 3.194, 13.053], [10.36, 7.208, 0.36], [1.021, 13.938, 7.97]]}}, "structure_relaxed_by_dft": {"cubic_cell_side_angstrom": 14.146, "positions_angstrom": {"Ge": [[5.622, 2.734, 12.742], [4.002, 7.987, 0.686], [13.149, 13.436, 2.419], [10.45, 3.124, 5.493], [11.361, 10.348, 3.542], [0.615, 5.493, 6.091], [1.686, 12.788, 3.522], [6.512, 0.114, 6.631], [5.522, 9.527, 10.2], [7.98, 14.142, 13.211], [8.474, 10.84, 11.385], [12.578, 4.473, 7.833], [10.016, 7.61, 10.815], [8.187, 5.642, 5.338], [11.85, 5.33, 11.307], [2.216, 1.111, 9.706], [10.61, 13.601, 11.095], [4.897, 2.216, 9.313], [4.273, 12.049, 4.837], [7.727, 7.667, 8.056], [0.893, 8.892, 13.587], [13.772, 13.743, 9.958], [9.433, 13.701, 5.994], [4.463, 5.131, 14.062], [8.306, 8.44, 4.789], [11.099, 1.135, 0.018], [12.607, 8.226, 0.957], [1.547, 10.962, 10.851]], "S": [[5.595, 10.887, 1.907], [4.251, 0.227, 10.073], [1.485, 8.797, 11.43], [10.668, 3.201, 13.376], [2.807, 3.055, 2.928], [11.288, 12.221, 2.256], [8.736, 8.785, 12.24], [11.859, 13.579, 12.951], [4.933, 12.672, 6.89], [12.929, 6.498, 6.971], [13.143, 4.14, 9.959], [12.632, 1.335, 1.625], [3.74, 6.054, 1.809], [14.117, 13.942, 4.376], [11.756, 0.38, 9.422], [5.961, 10.891, 3.945], [6.544, 4.278, 14.077], [10.333, 11.514, 10.379], [0.733, 0.944, 11.366], [12.783, 8.663, 3.158], [3.861, 9.326, 8.737], [7.137, 9.234, 6.565], [7.48, 5.527, 7.445], [4.967, 9.897, 12.356], [6.918, 6.872, 3.952], [0.804, 12.478, 1.498], [2.865, 3.175, 9.202], [3.706, 13.748, 3.496], [12.205, 7.543, 11.303], [9.817, 6.04, 2.031], [0.176, 6.929, 0.246], [9.621, 5.403, 11.03], [8.304, 13.887, 7.927], [13.56, 11.629, 10.655], [6.366, 3.217, 10.674], [2.496, 9.609, 0.853], [5.847, 0.616, 13.423], [3.509, 2.932, 4.806], [4.268, 6.995, 12.827], [11.876, 4.34, 4.246], [0.903, 5.82, 3.864], [12.413, 4.299, 13.246], [8.764, 0.69, 11.248], [13.147, 10.051, 13.903], [9.03, 0.872, 0.839], [5.961, 8.969, 1.334], [7.014, 11.101, 9.7], [10.463, 3.801, 7.626], [11.99, 10.921, 5.615], [2.505, 12.16, 12.505], [9.94, 7.061, 5.416], [4.526, 11.883, 12.287]], "Se": [[11.0, 4.154, 2.241], [4.284, 5.748, 7.109], [8.053, 11.802, 13.517], [2.138, 6.776, 7.327], [7.592, 0.006, 4.524], [0.087, 3.238, 6.651], [10.107, 11.487, 6.574], [0.699, 3.815, 3.033], [4.541, 5.002, 4.963], [9.95, 8.318, 8.598], [6.323, 7.32, 9.937], [9.03, 10.013, 3.176], [2.663, 11.178, 8.766], [11.279, 0.892, 5.434], [5.794, 2.327, 7.119], [2.201, 10.906, 4.868], [8.277, 3.408, 4.6], [3.338, 3.253, 13.148], [10.532, 7.213, 0.345], [1.024, 14.0, 8.066]]}}, "run_times": ["melt and quench on a learned NEP in LAMMPS, and an anneal on PET-MAD-S 1.6, 6 runs (100 atoms): 1,096 to 1,545 s each on 4 vCPUs (AMD EPYC).", "r²SCAN+rVV10 relaxation in VASP, 6 runs (100 atoms): 258 to 1,196 s each on 16 vCPUs (AMD EPYC, Intel Xeon).", "r²SCAN response to a field in VASP, 4 runs (100 atoms): 1,238 to 3,113 s each on 16 vCPUs (AMD EPYC, Intel Xeon).", "r²SCAN+rVV10 force constants in VASP, 4 runs (100 atoms): 460 to 1,456 s each on 16 vCPUs (AMD EPYC, Intel Xeon).", "r²SCAN+rVV10 elastic constants in VASP, 6 runs (100 atoms): 775 to 1,374 s each on 16 vCPUs (AMD EPYC, Intel Xeon).", "HSE06 levels in VASP, 4 runs (100 atoms): 206 to 233 s each on 16 vCPUs (AMD EPYC, Intel Xeon).", "r²SCAN optical spectrum in VASP, 4 runs (100 atoms): 501 to 783 s each on 16 vCPUs (AMD EPYC, Intel Xeon)."]}